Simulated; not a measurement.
{"formula": "Cu3NbS4", "space_group": "P-43m", "property": "point defect", "of": {"defect": "interstitial Cu"}, "method": {"name": "HSE06 supercell at one k-point, with the atoms held where r²SCAN left them after a search in PBEsol, and corrected for its size", "program": "VASP 6.6.1, with our DFT code for the band gap and the permittivities, and pydefect 0.10.1 for the correction", "known_error": "This sort of defect wasn't checked systematically, but donors' levels deeper than 0.1 eV were 0.3 eV from measured ones on average, and anion vacancies' 0.5 eV."}, "notes": ["Charges from +3 to −1 were calculated, in a supercell of 48 atoms whose images lie 9.5 Å apart. There, at one mean-value k-point, away from Γ, VASP relaxed nine defect structures with PBEsol, and then, with r²SCAN, the best at each charge that the defect held. A relaxation stops, often at its first step in the second functional, once it is predicted to gain under 4 meV more in the first or 8 meV in the second, and that gain is counted. One that runs out of steps may have up to 50 meV left. The size correction (after Kumagai and Oba) uses a static permittivity of 6.4.", "Where Cu has a partly filled d or f shell, its levels are less sure, since its structures and spins are r²SCAN's, and a hybrid too can misplace such a shell.", "Each charge's spin was chosen in PBEsol, at a k-point that splits degenerate levels, so a higher one may be the true one. Only its likeliest places were calculated, so a lower one may have been missed. Only the nearest neighbours are listed, so longer bonds may be left out.", "The remaining notes are on the crystal's structure and ground state.", "r²SCAN puts Cu's and Ag's filled d levels too high, so such a compound's gap is typically 0.6 to 1.1 eV too narrow, and can close."], "caution": "Some of these results are doubtful; see the notes after them.", "structure": {"cell": {"a": 5.485}, "sites": [["Cu", "3c", 0, 0.5, 0.5], ["Nb", "1b", 0.5, 0.5, 0.5], ["S", "4e", 0.2568, 0.2568, 0.2568]], "relaxed_in": "r²SCAN", "starting_structure": "a measured one from the Crystallography Open Database"}, "values": {"host_band_gap_eV": 2.63, "stable_charges": [1, 0], "further_charges_may_be_stable": true, "transition_levels": [{"charges": "+1/0", "above_valence_band_eV": 2.07, "below_conduction_band_eV": 0.56}]}, "ground_state": {"method": "r²SCAN", "program": "our DFT code", "energy_above_hull_meV_per_atom": 0, "magnetic_order": "none"}, "notes_on_the_results": {"notes": ["VASP then ran HSE06 on three of the defect's structures and on the perfect cell, with the atoms held. Those are the states that were stable in r²SCAN or might become so, and the hybrid hasn't tested any other charge. The valence-band top is the perfect cell's highest level, moved by r²SCAN's step from its k-point to the true top, and the gap of 2.6 eV is HSE06's by our DFT code.", "A charge of −1 isn't counted, since its last carriers may belong to the host, and stay near the defect only in so small a cell. But it may be a real state of the defect.", "As the Fermi level rises through the gap, the defect's charge seems to go from +1 to 0, then −1. (+1/0) lies 2.07 eV above the valence-band top and 0.56 eV below the conduction-band bottom. (0/−1) isn't settled, and came out 2.57 eV above the valence-band top and 0.06 eV below the conduction-band bottom.", "Counting from the valence-band top, the study from r²SCAN's energies, in the same gap, has (+1/0) at 2.00 eV.", "At a charge of +1, it has 3 S at 2.35 Å and 3 Cu at 2.72 Å. At a charge of 0, with one unpaired electron and 52% of the atoms' spin on three Nb, it has 3 S at 2.36 Å and 3 Cu at 2.71 Å. At a charge of −1, it has 3 S at 2.36 to 2.42 Å and 3 Cu at 2.66 Å.", "HSE06 often makes so wide a gap too narrow, by a few tenths of an eV or, in the widest, by over 2 eV, so levels may lie further from one edge or both than is given, and one just inside the true gap may be missed."]}, "run_times": {"this_property": ["Our DFT code, r²SCAN single point (8 atoms, 54 k-points): 7 s on 4 vCPUs (AMD EPYC).", "Our DFT code, HSE06 single point with band energies (8 atoms, 54 k-points, bands at 5 k-points): 41 s on 16 vCPUs (AMD EPYC).", "Our DFT code, r²SCAN single point with band energies (8 atoms, 108 k-points, bands at 4 k-points): 8 s on 4 vCPUs (AMD EPYC).", "Our DFT code, r²SCAN DFPT Γ-point phonons, permittivity and Born charges with their ground state (8 atoms, 5×5×5 k-mesh, further k-points of its own for the field's response): 19 s on 16 vCPUs (AMD EPYC).", "pydefect, finite-size charge corrections, 12 runs: 2 to 3 s each on 4 vCPUs, summing to 35 s.", "Its runs, timed or not, include those on the perfect crystal, and the semilocal search for the defect's structures."]}}